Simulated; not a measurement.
{"formula": "BaCaIn2Sn2", "space_group": "P-3m1", "property": "Mössbauer parameters", "of": {"nucleus": "119Sn"}, "method": {"name": "r²SCAN", "program": "dft", "known_error": "In our tests its isomer shifts missed 27 measured ones by 0.12 mm/s on average, and its splittings were typically a quarter off, and too large for tin(II)."}, "notes": ["The parameters are for atoms at rest. Velocities are for the γ ray of 23.87 keV. The splitting has the sign of eQVzz, for the excited level's tabulated quadrupole moment Q of −132 mb (Stone, IAEA, INDC(NDS)-0833, 2021).", "The isomer shift is against CaSnO₃ or SnO₂, from the density at the nucleus by a straight line that is fitted to the measured shifts of 27 sites. How well it ranks similar crystals hasn't been tested.", "Spin–orbit coupling is left out, which can move the gradients at and beside In and Sn. In our tests it moved some heavy elements' by next to nothing, and Bi's in Bi₂Se₃ by over half."], "structure": {"cell": {"a": 4.769, "c": 9.879}, "sites": [["Ba", "1a", 0, 0, 0], ["Ca", "1b", 0, 0, 0.5], ["In", "2d", "1/3", "2/3", 0.2274], ["Sn", "2d", "1/3", "2/3", 0.6905]], "relaxed_in": "r²SCAN", "starting_structure": "a calculated one from the Alexandria database"}, "values": {"sites": {"Sn": {"isomer_shift_mm_per_s": 2.0, "quadrupole_splitting_mm_per_s": -0.17, "Vzz_1e21_V_per_m2": 2.08, "asymmetry": 0, "Vzz_axis": "along c"}}}, "ground_state": {"method": "r²SCAN", "program": "dft", "energy_above_hull_meV_per_atom": 66, "magnetic_order": "none"}, "notes_on_the_results": {"notes": ["By Löwdin's projections, Sn's valence shell holds 1.34 s and 2.95 p electrons, of which the p orbital along the axis of Vzz holds 1.02 electrons, and the two across it 0.97 each on average. These counts move charge from anions to cations, so they compare only between sites with like neighbours, and to about 0.03 electron. In our tests an imbalance of under 0.2 electron followed the gradient poorly. In a few test crystals an s electron was worth about +3.6 mm/s of shift, and a p electron −0.4."]}, "run_times": {"this_property": ["r²SCAN single point with electric field gradients (6 atoms, 2,601 k-points): 16 s on 16 vCPUs (AMD EPYC).", "r²SCAN single point with electric field gradients (6 atoms, 1,125 k-points): 17 s on 4 vCPUs (AMD EPYC).", "r²SCAN single point (6 atoms, 540 k-points): 16 s on 4 vCPUs (AMD EPYC).", "Together these used 6.5 vCPU-minutes."]}}